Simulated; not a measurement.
{"formula": "Sc2I3Cl", "space_group": "C2/m", "property": "magnetic ground state among collinear orders", "method": {"name": "r²SCAN+rVV10", "program": "dft", "known_error": "On insulators without a U in our tests, it told rightly whether a magnet has a net moment or is an antiferromagnet in 124 of 135, missed measured ordered moments by 0.4 μB on average, and gave an order to 9 of 22 that really have none. Its competing phases and elements may have used any of our builds. Put on one zero, their energies agreed within 0.13 meV per atom in nine of ten, but about one magnetic run in fifty ended in another state."}, "notes": ["The moments are spins alone, and a site's is that within a sphere whose radius is about 0.4 of its atom's shortest bond.", "A label such as Sc1 counts that element's sites, in the structure's order.", "The values with spin–orbit coupling rest on a further run, with no atom moved and the spins started along c. All the others leave it out.", "Without a U, the gap in r²SCAN+rVV10 of a compound with moments on an open d shell can be several times too narrow."], "caution": "Some of these results are doubtful; see the notes after them.", "values": {"magnetic_order": "antiferromagnetic", "kind_of_order_is_decided_in_this_method": true, "net_moment_μB_per_formula_unit": 0.0, "site_moments_μB": {"Sc1": [0.57, -0.57], "Sc2": [0.55, -0.55]}, "with_spin_orbit": {"sizes_of_spin_moments_μB": {"Sc": 0.56}}, "without_it_on_the_same_k_points": {"sizes_of_spin_moments_μB": {"Sc": 0.56}}, "list_of_orders": [{"order": "the ground state's order (spins opposed in all of the Sc1–Sc2 pairs at 4.52 Å, none of the Sc2–Sc2 pairs at 6.80 Å and all at 7.53 Å)", "energy_meV_per_magnetic_atom": -2.1}, {"order": "spins opposed in all of the Sc1–Sc2 pairs at 4.52 Å, none of the Sc2–Sc2 pairs at 6.80 Å and none at 7.53 Å", "energy_meV_per_magnetic_atom": -2.0}, {"order": "spins opposed in all of the Sc1–Sc2 pairs at 4.52 Å, all of the Sc2–Sc2 pairs at 6.80 Å and all at 7.53 Å", "energy_meV_per_magnetic_atom": -1.8}, {"order": "parallel spins", "energy_meV_per_magnetic_atom": 0}]}, "structure": {"cell": {"a": 27.915, "b": 4.019, "c": 6.721, "beta": 94.08}, "sites": [["Sc", "4i", 0.1152, 0, 0.3531], ["Sc", "4i", 0.3802, 0, 0.0494], ["I", "4i", 0.0571, 0, 0.7296], ["I", "4i", 0.1915, 0, 0.081], ["I", "4i", 0.3239, 0, 0.4217], ["Cl", "4i", 0.4378, 0, 0.7686]], "relaxed_in": "r²SCAN+rVV10", "starting_structure": "a calculated one from the Alexandria database"}, "ground_state": {"method": "r²SCAN+rVV10", "program": "dft", "energy_above_hull_meV_per_atom": 26}, "notes_on_the_results": {"notes": ["By their coarse meshes of k-points, the list's energies can be several meV off.", "Spins are parallel out to 4.02 Å, and opposed in all of the Sc1–Sc2 pairs at 4.48 Å.", "This is the lowest state found from 34 collinear starts. The list's distances and energies, per Sc, are from rougher runs with fewer k-points, on the structure relaxed from parallel spins. With the two compared states relaxed and with the full k-points, this state lies 2.7 meV per Sc below parallel spins. The list leaves out further states, from −1.7 up.", "The ground state's band edges weren't searched for again with spin–orbit coupling, so its gap with that may be too wide."]}}